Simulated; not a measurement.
{"formula": "K2MgB4N4H20", "space_group": "I4_1/a", "property": "band gap under pressure", "method": {"name": "r²SCAN, from cells of slightly less and more volume with the shape and atoms relaxed, at 0 K", "program": "dft", "known_error": "In our tests of r²SCAN on nine mostly stiff crystals without moments, the gap's dE/d ln V was on average 1.0 eV from the measured one and its dE/dP 7 meV per GPa, though a soft crystal's error per GPa can be many times that."}, "notes": ["The remaining notes are on the crystal's structure and ground state.", "The gap in r²SCAN is typically 20 to 30% too narrow, by our tests."], "structure": {"origin_choice": 2, "cell": {"a": 9.523, "c": 13.433}, "sites": [["K", "8c", 0, 0, 0], ["Mg", "4b", 0, 0.25, 0.625], ["B", "16f", 0.0217, -0.0092, 0.7545], ["N", "16f", 0.1114, 0.1211, 0.7217], ["H", "16f", -0.0072, 0.0906, 0.316], ["H", "16f", 0.076, 0.4257, 0.1765], ["H", "16f", 0.0717, 0.3872, 0.4669], ["H", "16f", 0.095, 0.4704, 0.7822], ["H", "16f", 0.1596, 0.4557, 0.5564]], "relaxed_in": "r²SCAN", "starting_structure": "a measured one from the Crystallography Open Database"}, "values": {"gap_slope_with_pressure_meV_per_GPa": 102, "gap_slope_with_log_volume_eV": -1.46, "least_direct_gap_slope_with_log_volume_eV": -1.6, "hydrostatic_bulk_modulus_GPa": 14.4}, "ground_state": {"method": "r²SCAN", "program": "dft", "energy_above_hull_meV_per_atom": 34, "band_gap_eV": 5.38, "magnetic_order": "none"}, "notes_on_the_results": {"notes": ["With 2% less and more volume (steps of 0.02 in ln V), and the shape and atoms relaxed, the pressure changes by +0.30 and −0.27 GPa, which is a bulk modulus of 14.4 GPa. Each 1% of volume changes a by 0.33% and c by 0.35%.", "The r²SCAN gap changes by +29 meV when squeezed and by −30 meV when stretched, so dE/d ln V is −1.46 eV and dE/dP is 101.6 meV per GPa.", "The least direct gap changes by +32 meV when squeezed and by −32 meV when stretched, so its dE/d ln V is −1.60 eV and its dE/dP is 111.4 meV per GPa."]}, "run_times": {"this_property": ["r²SCAN relaxation in a fixed cell, 7 runs (62 atoms, 4×4×4 k-mesh): from 12 s (1 step) to 35 s (7 steps) on 16 vCPUs (AMD EPYC), summing to 2.5 min.", "r²SCAN single point with band energies, 3 runs (62 atoms, 16 k-points, bands at 29 k-points): 11 to 14 s each on 16 vCPUs (AMD EPYC), summing to 36 s.", "Together these used 49 vCPU-minutes."]}}